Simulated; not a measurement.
{"formula": "YPdIn", "space_group": "P-62m", "property": "Bader charges", "method": {"name": "r²SCAN, with Bader's analysis of the density", "program": "our DFT code", "known_error": "In our tests on over 100 crystals, our DFT code's and VASP's mean charges of an element differed by 0.01 e in the median, and by about 0.3 e at most, in perchlorates, where our DFT code's match a calculation with all the electrons."}, "notes": ["Sites are numbered by element in the order of the structure's list, and are given only where an element's atoms differ by 0.05 e or more.", "A Bader charge is not an oxidation state: in a salt it's usually smaller, and in an alloy it also counts how the atoms share the space.", "Our own script averages the atoms' charges, and gives any maximum of the density on a bond between two like atoms of a non-metal or metalloid to those atoms.", "Electrons between the atoms, as in an electride, count as an atom's unless the density has a maximum there."], "caution": "The crystal's structure or ground state is in some doubt; see the notes after the results.", "values": {"mean_charges_e": {"Y": 1.68, "Pd": -1.43, "In": -0.26}, "charges_of_unlike_sites_e": {"Pd1": -1.17, "Pd2": -1.56}, "mean_basin_volumes_Å3": {"Y": 16.0, "Pd": 25.4, "In": 23.9}}, "structure": {"cell": {"a": 7.698, "c": 3.816}, "sites": [["Y", "3f", 0.4078, 0, 0], ["Pd", "1a", 0, 0, 0], ["Pd", "2d", "1/3", "2/3", 0.5], ["In", "3g", 0.7409, 0, 0.5]], "relaxed_in": "r²SCAN", "starting_structure": "a calculated one from the Materials Project"}, "ground_state": {"method": "r²SCAN", "program": "our DFT code", "energy_above_hull_meV_per_atom": 0, "magnetic_order": "none"}, "notes_on_the_results": {"notes": ["The remaining notes are on the crystal's structure and ground state.", "Learned potentials relaxed some other structures of this formula and put them higher, and DFT didn't calculate them, so one may still be lower."]}, "run_times": {"this_property": ["Our DFT code, r²SCAN single point with Bader charges (9 atoms, 637 k-points): 22 s on 4 vCPUs (AMD EPYC)."]}}